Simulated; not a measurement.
{"formula": "Cu2InF8", "space_group": "I422", "property": "magnetic ordering temperature, exchange couplings and magnons", "method": {"name": "r²SCAN linear response, with a classical Monte Carlo", "program": "The DFT code and UppASD 6.0.2", "known_error": "Our tests had too few crystals with such spins to give its error, but a weak ferromagnet's temperature can be over ten times too high."}, "notes": ["These values belong to the calculated collinear order, which may well not be the real one, and another order would have others.", "The spins are turned slightly, with all the electrons free to relax, and the energy is mapped on E = −Σ J e·e over pairs of unit vectors, so a positive J favours parallel spins.", "The response is on a k-mesh of 864 points, with 122 empty bands and a smearing of 0.1 eV.", "The Curie–Weiss temperature is much rougher than an ordering temperature, and can have the wrong sign where couplings compete.", "The remaining notes are on the crystal's structure and ground state.", "Without a U, r²SCAN can turn an insulating oxide or halide with moments into a metal.", "r²SCAN can give a metal moments that are too large, or that the real one lacks, and can choose the wrong order."], "caution": "Some of these results are doubtful; see the notes after them.", "values": {"curie_temperature_K": null}, "structure": {"cell": {"a": 5.256, "c": 9.776}, "sites": [["Cu", "4d", 0, 0.5, 0.25], ["In", "2a", 0, 0, 0], ["F", "16k", 0.1618, 0.3088, 0.8785]], "relaxed_in": "r²SCAN", "starting_structure": "a calculated one from the Alexandria database"}, "ground_state": {"method": "r²SCAN", "program": "dft", "energy_above_hull_meV_per_atom": 93, "magnetic_order": "ferromagnetic"}, "notes_on_the_results": {"notes": ["This response gave KCuF₃ over four times its measured temperature, so for a fluoride with spins on Cu none of the figures below is given as a value.", "An oxide or a halide without a gap is often a false metal, whose couplings can be far from the real crystal's.", "In this calculation it is a metal. Its spins are Cu 0.50 μB, with what they induce around them.", "The chief couplings in meV, each with the first atom's number of such neighbours: Cu–Cu −0.06 (4 at 3.72 Å), +1.02 (2 at 4.89 Å), +4.76 (4 at 6.14 Å), +0.03 (4 at 6.14 Å), +0.12 (4 at 7.18 Å), +0.01 (4 at 7.18 Å), −0.18 (2 at 7.43 Å), 0.00 (2 at 7.43 Å).", "All of one atom's couplings add up to: Cu +20.8 meV. The model fades them out between 7 and 14 Å, and each sum is of the faded ones, though the chief couplings are given whole.", "In the model this order is stable against every small turn, so no spiral, canting or other order lies lower.", "In a classical Monte Carlo (UppASD) it orders at 56 K, against 81 K in mean field. Moments this small change their size as they turn, which the model leaves out, so the temperatures may be wrong by a factor of two or more. The Curie–Weiss temperature is +81 K.", "Magnons, by UppASD's linear spin-wave theory without anisotropy: their band is 174 meV wide, and the stiffness D of ħω = Dq² is 398 meV Å², the geometric mean of three principal values that run from 250 to 980. That is an exchange stiffness A of 1.2 pJ/m. The higher magnons would be broadened by the electrons' spin flips. The model holds these small moments at a fixed size, so its magnons may be far off.", "The remaining notes are on the crystal's structure and ground state.", "The ground state's Fermi level lies about 0.3 eV above a gap of about 0.3 eV, with 1 electron between them for every 11 atoms, and about 0.3 eV below a gap of about 0.8 eV, with 1 hole between them for every 11 atoms."]}, "run_times": {"this_property": ["r²SCAN single point (11 atoms, 5×5×5 k-mesh, spin-polarised, light settings): 7 s on 4 vCPUs (Intel Xeon).", "r²SCAN single point with exchange couplings (11 atoms, 864 k-points, spin-polarised): 11 min on 16 vCPUs (AMD EPYC).", "UppASD, classical Heisenberg Monte Carlo temperature scan with the model's ground state and spin waves (2 spins and 160 couplings per cell, supercells of some thousands of spins): 12 s on 16 vCPUs (AMD EPYC).", "Together these used 3.1 vCPU-hours."]}}